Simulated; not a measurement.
{"formula": "Hf3CP", "space_group": "Cmcm", "property": "Bader charges", "method": {"name": "r²SCAN, with Bader's analysis of the density", "program": "our DFT code", "known_error": "In our tests on over 100 crystals, our DFT code's and VASP's mean charges of an element differed by 0.01 e in the median, and by about 0.3 e at most, in perchlorates, where our DFT code's match a calculation with all the electrons."}, "notes": ["Sites are numbered by element in the order of the structure's list, and are given only where an element's atoms differ by 0.05 e or more.", "A Bader charge is not an oxidation state: in a salt it's usually smaller, and in an alloy it also counts how the atoms share the space.", "Our own script averages the atoms' charges, and gives any maximum of the density on a bond between two like atoms of a non-metal or metalloid to those atoms.", "Electrons between the atoms, as in an electride, count as an atom's unless the density has a maximum there.", "The values leave out spin–orbit coupling."], "structure": {"cell": {"a": 3.411, "b": 10.898, "c": 8.543}, "sites": [["Hf", "4c", 0, 0.064, 0.25], ["Hf", "8f", 0, 0.367, 0.059], ["C", "4a", 0, 0, 0], ["P", "4c", 0, 0.7456, 0.25]], "relaxed_in": "r²SCAN", "starting_structure": "a calculated one, made by putting other elements into a structure from the Materials Project or the Crystallography Open Database and relaxing it with the learned potential PET-OMat"}, "values": {"mean_charges_e": {"Hf": 1.41, "C": -2.26, "P": -1.96}, "charges_of_unlike_sites_e": {"Hf1": 1.52, "Hf2": 1.35}, "mean_basin_volumes_Å3": {"Hf": 14.5, "C": 13.9, "P": 21.9}}, "ground_state": {"method": "r²SCAN", "program": "our DFT code", "energy_above_hull_meV_per_atom": 0, "magnetic_order": "none"}, "run_times": {"this_property": ["Our DFT code, r²SCAN single point with Bader charges (10 atoms, 576 k-points): 55 s on 4 vCPUs (AMD EPYC)."]}}